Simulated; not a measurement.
{"formula": "Cs2MnV2O6Cl2", "space_group": "Cmm2", "property": "relaxed structure and formation energy", "method": {"name": "r²SCAN+U (U = 1.7 eV on Mn and 1 eV on V)", "program": "dft", "known_error": "On oxides and halides with a U in our tests, it missed measured formation enthalpies by 0.03 eV per atom and volumes by 1% on average. Its competing phases and elements may have used one too. Put on one zero, their energies agreed within 0.13 meV per atom in nine of ten, but about one magnetic run in fifty ended in another state."}, "notes": ["A learned potential took the relaxation's first steps, and DFT finished it. No distortion of lower symmetry was looked for, except any that an order of spins or orbitals brings, so the crystal may be unstable against one.", "The hull is built from a list of measured and predicted phases of these elements, in the same method. Most of those were relaxed by a learned potential and then loosely by DFT, which in a few left the potential's cell as it was.", "The energies of the metals with a U, and of O₂, F₂ and Cl₂, each have a shift that is fitted to measured formation enthalpies.", "A label such as O1 counts that element's sites, in the structure's order.", "The formation energy is relative to bcc Cs, Mn's fitted energy, V's fitted energy, O₂'s fitted energy and Cl₂'s fitted energy.", "Our list of phases has no other structure of this formula, so none was compared.", "Its gap is called direct or indirect in the zone of the magnetic cell, which is twice as large as the crystal's primitive cell and folds its bands.", "In our tests on oxides of divalent Mn or Ni, the gap in r²SCAN with a U was mostly too narrow, by up to 1.8 eV.", "r²SCAN+U can choose the wrong magnetic order, or give one to a crystal that really has none."], "values": {"formation_energy_eV_per_atom": -2.301, "energy_above_hull_meV_per_atom": 4, "band_gap_eV": 2.26, "gap_is_direct": false, "least_direct_gap_eV": 2.28, "density_g_per_cm3": 3.56, "volume_Å3_per_atom": 21.14, "magnetic_order": "antiferromagnetic", "kind_of_order_is_decided_in_this_method": true, "net_moment_μB_per_formula_unit": 0.0, "dimensions_of_bonding": 3, "is_polar": true, "nearest_neighbours_Å": {"V–O": 1.62, "Mn–O": 2.03, "Mn–Cl": 2.44, "Cs–O": 3.27}, "neighbours": {"Cs": "7 O at 3.27 to 3.54 Å and 4 Cl (1 at 3.49, 2 at 3.64 and 1 at 3.68 Å)", "Mn": "2 O at 2.03 Å (153° apart) and 4 Cl (1 at 2.44, 2 at 2.79 and 1 at 3.08 Å) [MnO₂Cl₄ octahedron, uneven bonds, angles 76 to 104°]", "V": "4 O (1 at 1.62, 1 at 1.67 and 2 at 1.79 Å) [VO₄ tetrahedron, uneven bonds, angles 103 to 111°]", "O1": "2 V at 1.79 Å (138° apart) and 2 Cs at 3.31 Å", "O2": "1 V at 1.67 Å, 1 Mn at 2.03 Å (V–O–Mn 147°) and 2 Cs at 3.54 Å", "O3": "1 V at 1.62 Å and 3 Cs (1 at 3.27 and 2 at 3.30 Å)", "Cl1": "2 Mn at 2.44 and 3.08 Å (180° apart) and 4 Cs at 3.64 Å", "Cl2": "2 Mn at 2.79 Å (180° apart) and 4 Cs (2 at 3.49 and 2 at 3.68 Å)"}, "shortest_distances_of_other_pairs_Å": {"V–V": 3.34, "Mn–V": 3.55}, "lowest_mixture_of_other_formulas": [{"formula": "Cs3V5O14", "space_group": "P31m", "share_of_atoms": 0.483, "formation_energy_eV_per_atom": -2.42, "structure_is_by_analogy": true}, {"formula": "Mn2V2O7", "space_group": "C2/m", "share_of_atoms": 0.242, "formation_energy_eV_per_atom": -2.33}, {"formula": "Cs2MnCl4", "space_group": "I4/mmm", "share_of_atoms": 0.231, "formation_energy_eV_per_atom": -2.053, "structure_is_from": "the Materials Project"}, {"formula": "CsCl", "space_group": "Pm-3m", "share_of_atoms": 0.044, "formation_energy_eV_per_atom": -2.236, "structure_is_from": "the Materials Project"}], "energy_above_that_mixture_meV_per_atom": 4}, "structure": {"cell": {"a": 5.584, "b": 17.832, "c": 5.52}, "sites": [["Cs", "4e", 0, 0.3717, 0], ["Mn", "2a", 0, 0, 0.4777], ["V", "4e", 0, 0.1988, 0.4928], ["O", "4c", 0.25, 0.25, 0.3769], ["O", "4e", 0, 0.1104, 0.3913], ["O", "4e", 0, 0.2006, 0.7856], ["Cl", "2a", 0, 0, 0.9203], ["Cl", "2b", 0, 0.5, 0.4769]], "relaxed_in": "r²SCAN+U (U = 1.7 eV on Mn and 1 eV on V)", "before_relaxation": {"source": "a calculated one from the Materials Project", "space_group": "Cmm2", "cell": {"a": 5.672, "b": 17.996, "c": 5.816}, "sites": [["Cs", "4e", 0, 0.3725, 0], ["Mn", "2a", 0, 0, 0.4931], ["V", "4e", 0, 0.1985, 0.4913], ["O", "4c", 0.25, 0.25, 0.3782], ["O", "4e", 0, 0.1092, 0.3917], ["O", "4e", 0, 0.2005, 0.7751], ["Cl", "2a", 0, 0, 0.9101], ["Cl", "2b", 0, 0.5, 0.4738]]}}, "notes_on_the_results": {"notes": ["Occupations of the d shells' natural orbitals, out of 1 for each spin, with U = 1.7 eV on Mn and 1 eV on V: Mn, majority 1.00, 0.99 × 3, 0.97 and minority 0.10, 0.06, 0.04, 0.03, 0.02; V, majority 0.39, 0.36, 0.32, 0.31, 0.29 and minority 0.38, 0.34, 0.31, 0.30, 0.28."]}, "run_times": {"relaxation_and_ground_state": ["r²SCAN+U single point, 8 runs (spin-polarised): from 14 s (13 atoms, 32 k-points, light settings) to 30 s (26 atoms, 18 k-points, light settings) on 4 vCPUs (AMD EPYC), summing to 2.7 min.", "r²SCAN+U single point, 5 runs (spin-polarised): from 11 s (26 atoms, 18 k-points, light settings) to 32 s (26 atoms, 96 k-points) on 16 vCPUs (AMD EPYC), summing to 93 s.", "r²SCAN+U relaxation (13 atoms, 36 k-points, spin-polarised, 8 steps): 15 s on 16 vCPUs (AMD EPYC).", "r²SCAN+U single point with band energies, 2 runs (26 atoms, 96 k-points, spin-polarised): 48 s (bands at 20 k-points) and 60 s (bands at 48 k-points) on 16 vCPUs (AMD EPYC).", "Together these used 68 vCPU-minutes."]}}